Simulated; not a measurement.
{"step": "SiHCl3* → SiCl3* + H*", "covered_by": "PF3*, 5 in the cell, or 4.3 a nm²", "face": "CoSi(100)", "about": "Part of a network of reactions for the thermal atomic layer deposition of CoSi on itself. The slab was cut from the crystal at rev-vdW-DF2's lattice (a = 4.419 Å), and is 7.5 Å thick, with its lowest 50% of atoms held and Co and Si outermost. In rev-vdW-DF2 it had the lowest surface energy, by only 1 to 3%, of 29 endings of 6 low-index faces that aren't polar, each in its smallest cell, at chemical potentials midway between those of the film's equilibria with its two neighbouring solids. In rev-vdW-DF2's tests of this slab with Cl, CO and an adatom, a finer k-mesh than the energies' moved an energy of adsorption by up to 0.008 eV (0.5%), a wider cell (where the site was the same) by 0.005 eV (0.3%), and more held layers by 0.01 eV (0.7%), where the percentages are of those energies' mean size. The clean slab has no moment in rev-vdW-DF2, but r²SCAN+rVV10 has a magnetic state that is 20 meV an atom lower, which isn't used.", "method": "Plane-wave PAW DFT in our DFT code. rev-vdW-DF2 made the structures and vibrations, from starts that learned potentials proposed, and r²SCAN+rVV10, optB88-vdW and RPBE are single points on those structures. optB88-vdW is close kin to rev-vdW-DF2, so their agreement shows little. RPBE has no dispersion, so it binds large fragments too weakly, to the slab and to each other. A star marks what is adsorbed. Energies are electronic, with no zero-point energy unless they say so. PET-MAD ran with D3 dispersion. The slab is Co48Si48, with its lowest 48 atoms held, in a cell of 1.17 nm² by 25 Å, with a dipole correction. Its k-mesh is 2×2 shifted for structures and 3×3 for energies, which are extrapolated from a Gaussian smearing of 0.2 eV. Each energy had a search for lower electronic states. rev-vdW-DF2's also tested for a magnet, and the other methods have spin only where it found one. In a bond or a structure the slab's atoms are marked (s) and the layer's (l), and z is from the slab's highest atom under the layer alone. Atoms count as bonded within 1.22 times the sum of their covalent radii plus 0.1 Å, and hollows of different stacking aren't told apart. Wavenumbers are with the slab held still, so by the reduced mass the stretch of a bond to one of its atoms is too low, by up to about half where that atom is much the lighter. The layer is held still too, so the stretch of a heavy atom's bond to one of its light atoms can be several times too low. The layer's copies are spectators, and whatever the equation names is added to them. Every structure has that same count, which stay whole on the slab but are arranged anew, and its energy is taken against the layer alone, as its own search arranged it, which needn't be the lowest way. What is added can squeeze the spectators into the rest of a small cell, which can cost more than on a wide face at this coverage. Only a metal atom that is added, bare or in a complex, may bond to spectators, and not if one of its ligands is their like. Any other bond to one counts as another species, and so as another step. Whether such a layer would form, or last at a process's temperature, isn't tested here. Each reactant and product is at its lowest found, in a cell of its own with the whole layer. But SiHCl3* was sought by landing the free molecule, so a lower form may lie behind a barrier. A path may pass through such a form, and the values still count from the given one.", "the_layer_alone_in_rev-vdW-DF2": {"copies_by_their_bonds": {"P to 1 Co": 5}}, "search": "The learned potential PET-MAD began 18 scans and 40 guesses with the bonds half made, tried tops in 64 further arrangements of the spectators, and refined the lowest. DFT tried 1 of its lowest paths, and a lower one may exist. Moves between sites, of the spectators too, are taken to be faster than the step.", "known_errors": ["Against 15 barriers of small molecules on Ru, Rh, Ir and NiAl, derived from measurements (three are those of functionals that match molecular beams, one of them RPBE), the mean absolute error was 0.41 eV (46% of the mean size) in rev-vdW-DF2, 0.50 (55%) in r²SCAN+rVV10, 0.35 (39%) in optB88-vdW and 0.16 (18%) in RPBE. On average rev-vdW-DF2 put the 7 from the gas 0.56 eV (77%) too low, the 5 splittings on the surface 0.29 eV (31%) too low and the 3 recombinations 0.28 eV (22%) too high. In rev-vdW-DF2, 29 differences between them of over 0.2 eV (0.87 on average) were 58% off, and 86% had the right sign. So rev-vdW-DF2 missed our pass mark (0.2 eV and 25%, with differences under 50% off and 85% right in sign). RPBE met it. Trends between faces are barely tested. No measured case had a halogen, a precursor or a large ligand, or was on Mo or a silicide.", "That check is of clean faces. Among spectators only two values were checked, water's binding among O on Ru and CO's barrier to burning among O on Rh (with 0.44 of a layer, against the measured 0.5), and the mean absolute error was 0.18 eV (20% of the mean size) in rev-vdW-DF2, 0.33 (37%) in r²SCAN+rVV10, 0.18 (21%) in optB88-vdW and 0.27 (30%) in RPBE. These are too few for a pass.", "A lower arrangement may exist. A fragment that is no step's reactant has seldom had such a start.", "Of 161 random states and tops on covered faces, a search twice as long from another seed found one lower by over 0.1 eV for 29 (18%), by 1.12 eV at most, and only a higher one for 25. It found one for 1 of the 2 that had none.", "In 14 random cases with no spin in the narrower cells, VASP's r²SCAN+rVV10 gave the saddles' heights over their two ends within 0.008 eV of this program's on average (1.0% of their mean size), and 0.04 eV at worst."], "outcome": "The top is a saddle that was converged on DFT's forces, with a negative curvature along its mode. DFT relaxations from its two sides gave the structures before and after it. Those could stop at 0.05 eV/Å, so either may be a shelf and no true minimum.", "top_above_the_reactants_eV": {"covered": {"rev-vdW-DF2": 0.17, "r²SCAN+rVV10": -0.04, "optB88-vdW": 0.31, "RPBE": 1.15, "range": "1.19 eV, 285% of their mean size (0.35 eV without RPBE)"}, "clean": {"r²SCAN+rVV10": -0.05, "optB88-vdW": 0.15, "RPBE": 0.04}}, "top_above_the_free_molecule_eV": {"covered": {"rev-vdW-DF2": -0.48, "r²SCAN+rVV10": -0.81, "optB88-vdW": -0.5, "RPBE": 1.53, "range": "2.34 eV, 282% of their mean size (0.33 eV without RPBE)", "signs": "differ, but only by RPBE's"}, "clean": {"r²SCAN+rVV10": -1.32, "optB88-vdW": -1.04, "RPBE": 0.04}}, "rise_of_the_top_from_the_clean_face_eV": {"rev-vdW-DF2": 0.7, "r²SCAN+rVV10": 0.5, "optB88-vdW": 0.54, "RPBE": 1.48, "range": "0.98 eV, 122% of their mean size (0.20 eV without RPBE)", "signs": "agree"}, "entrance": "PET-MAD pressed the molecule through the layer onto the slab and lifted it off in several ways, and DFT relaxed only the highest point of the lowest one or two, with the height of its centre held and springs that keep its bonds from stretching far, which can raise it. A point whose layer then moved by over 0.8 Å is passed over, so the easiest way in may be lower. It lay 6.3 Å from the slab, and at -0.15 eV against the free molecule in rev-vdW-DF2. So no clear barrier over the gas was seen, but the potential may hide one further in.", "rates": {"about": "By transition-state theory, at kT/h over the highest in free energy of the top and the two sides, with no tunnelling, diffusion or count of equivalent paths. Where two fragments meet, a constant is per site, and is to be multiplied by both coverages. The adsorbate's atoms vibrate harmonically on a rigid slab, with imaginary modes and those under 50 cm⁻¹ raised to that, which understates the entropy of what is loosely bound. They leave out the layer's own vibrations and the entropy of its arrangements. The products apart have no energy here, so no rise to them is counted.", "°C": [200, 300, 400], "forward": {"rev-vdW-DF2_zero_point_change_to_the_top_eV": -0.08, "rev-vdW-DF2_prefactor_over_the_top_at_300_°C_per_s": "4.3e+11", "log10_rate_constant_per_s": {"rev-vdW-DF2": [10.6, 10.8, 11.0], "r²SCAN+rVV10": [12.9, 12.7, 12.6], "optB88-vdW": [9.1, 9.6, 9.9], "RPBE": [0.2, 2.3, 3.7], "range": [12.7, 10.4, 8.9], "range_without_RPBE": [3.8, 3.1, 2.7]}}, "from_the_gas": {"about": "Of an ideal gas that is trapped at every collision, and then either leaves or takes this step, on 15 sites a nm². It assumes a free way to where the path begins, which may be a ready hole in the layer, so the real chance may be orders of magnitude lower.", "collisions_per_site_and_s_at_10_Pa": [6900.0, 6300.0, 5800.0], "log10_chance_per_collision_if_the_way_in_is_free": {"rev-vdW-DF2": [-0.1, -0.5, -0.9], "r²SCAN+rVV10": [0.0, 0.0, 0.0], "optB88-vdW": [-0.1, -0.4, -0.8], "RPBE": [-20.9, -18.0, -15.9], "range": [20.9, 18.0, 15.9], "range_without_RPBE": [0.1, 0.5, 0.9]}}}, "in_rev-vdW-DF2": {"apart": {"SiHCl3*": "Cl to 1 Co", "H*": "H to 1 Co"}, "along_the_path": {"before": {"eV_against_the_top_on_the_structures_mesh": -0.03, "parting_Si2–H3_Å": 1.84, "bonded": "Si to 1 Co; H to 1 Co; Cl to 1 Si"}, "top": {"eV_against_the_top_on_the_structures_mesh": 0.0, "parting_Si2–H3_Å": 2.21, "bonded": "Si to 1 Co; H to 1 Co; Cl to 1 Si"}, "after": {"eV_against_the_top_on_the_structures_mesh": -0.05, "parting_Si2–H3_Å": 2.59, "bonded": "Si to 1 Co; H to 2 Co; Cl to 1 Si"}}, "at_the_top": {"bonds_to_the_slab_Å": {"Si2–Co(s)": [2.22], "H3–Co(s)": [1.52], "Cl5–Si(s)": [2.57]}, "own_bonds_Å": {"Cl1–Si2": 2.07, "Si2–Cl4": 2.07, "Si2–Cl5": 2.18}, "bader_charge_e": -0.19, "bader_charges_e": {"Cl1": -0.7, "Si2": 2.03, "H3": -0.15, "Cl4": -0.7, "Cl5": -0.67}, "work_function_eV": {"the_layer_alone": 5.52, "with_it": 5.67}, "wavenumbers_cm-1": "333i 87 96 118 119 125 145 191 215 276 378 401 520 524 1807", "to_the_nearest_spectators_Å": ["Cl4–F(l) 2.80", "Cl5–F(l) 2.87", "Cl5–F(l) 3.02"], "structure_Å": "Cl1 0.00 0.00 3.39; Si2 -0.33 1.67 2.21; H3 1.37 1.84 0.81; Cl4 0.31 3.15 3.50; Cl5 -2.48 2.01 2.43; Co(s) 0.08 1.61 0.04; Si(s) -2.17 2.64 -0.03; F(l) 2.98 3.13 2.66; F(l) -2.91 -0.74 3.17; F(l) -5.19 0.74 2.86"}}, "notes": ["SiHCl3* is bound differently on the clean face (Si to 1 Co; Cl to 1 Co (×2)), so the two faces' values are of unlike states.", "On the clean face, the Si–H distance is already 1.96 Å in the minimum before the saddle, which is past what counts as a bond. ", "Where a top lies below the reactants or the products, the barrier is only the rise to the higher of those.", "In RPBE the reactant lies above the free molecule at this structure, so barriers and rates from that state mean little there."], "doubts": ["Some of these results are doubtful; see the notes after them."], "notes_on_the_results": {"doubts": ["In rev-vdW-DF2 1 of 6 starts of SiHCl3* didn't stay as they were. The lowest of those became SiHCl2* + Cl*, 1.11 eV above the given state, which may be short-lived.", "SiHCl3* on the clean face has a pose 0.54 eV lower in rev-vdW-DF2 that counts as broken, though its Si–H distance is only 1.91 Å, so its energy depends on where a bond is taken to end.", "In rev-vdW-DF2 4 of 5 starts of SiHCl3* on the clean face didn't stay as they were. The lowest of those became SiCl3* + H*, 0.54 eV below the given state, which may be short-lived.", "On PET-MAD 16 of 112 starts of SiHCl3* on the clean face broke up, so it may split as it lands. Its state is only the lowest that stayed whole."]}, "run_times": ["a search for a fragment's layers with the learned potential PET-MAD (132 atoms): 3,594 s on 16 vCPUs (AMD EPYC).", "anneals by molecular dynamics, and relaxations with a learned potential, and not DFT (116 atoms): 90 s on one shared H100.", "relaxations with a learned potential, and not DFT (116 atoms): 2 s on one shared H100.", "rev-vdW-DF2 relaxation of a slab in our DFT code, 4 runs (116 atoms): 132 to 266 s each on 16 vCPUs (AMD EPYC).", "rev-vdW-DF2 single point on a slab in our DFT code, with a search for lower electronic states, 3 runs (116 to 121 atoms): 25 to 815 s each on 16 vCPUs (AMD EPYC).", "a search for a fragment's poses with the learned potential PET-MAD (101 atoms): 1,091 s on 16 vCPUs (AMD EPYC).", "a search for a step's saddles with the learned potential PET-MAD, 2 runs (101 to 121 atoms): 974 to 2,469 s each on 16 vCPUs (AMD EPYC, Intel Xeon).", "a search for a fragment's poses among spectators with the learned potential PET-MAD (121 atoms): 1,308 s on 16 vCPUs (AMD EPYC).", "rev-vdW-DF2 search for a saddle and its ends in our DFT code, with the learned potential PET-MAD choosing the steps (121 atoms): 340 s on 16 vCPUs (AMD EPYC).", "r²SCAN+rVV10 single point on a slab in our DFT code, with a search for lower electronic states, 2 runs (116 to 121 atoms): 156 to 342 s each on 16 vCPUs (AMD EPYC, Intel Xeon).", "optB88-vdW single point on a slab in our DFT code, with a search for lower electronic states, 2 runs (116 to 121 atoms): 79 to 99 s each on 16 vCPUs (AMD EPYC).", "RPBE single point on a slab in our DFT code, with a search for lower electronic states, 2 runs (116 to 121 atoms): 47 to 120 s each on 16 vCPUs (AMD EPYC, Intel Xeon).", "rev-vdW-DF2 force constants of an adsorbate by finite differences in our DFT code (121 atoms): 1,933 s on 16 vCPUs (Intel Xeon)."]}